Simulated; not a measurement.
{"formula": "HfZrO4", "space_group": "I4_1md", "property": "band gap under pressure", "method": {"name": "r²SCAN, from cells of slightly less and more volume with the shape and atoms relaxed, at 0 K", "program": "dft", "known_error": "In our tests of r²SCAN on nine mostly stiff crystals without moments, the gap's dE/d ln V was on average 1.0 eV from the measured one and its dE/dP 7 meV per GPa, though a soft crystal's error per GPa can be many times that."}, "notes": ["The slopes leave out spin–orbit coupling, which can change them.", "The remaining notes are on the crystal's structure and ground state.", "The gap in r²SCAN is typically 20 to 30% too narrow, by our tests."], "structure": {"cell": {"a": 6.863, "c": 6.478}, "sites": [["Hf", "4a", 0, 0, 0], ["Zr", "4a", 0, 0, 0.5], ["O", "8b", 0, 0.1942, 0.7518], ["O", "8b", 0, 0.195, 0.2479]], "relaxed_in": "r²SCAN", "starting_structure": "a calculated one from the Alexandria database"}, "values": {"gap_slope_with_pressure_meV_per_GPa": 14.4, "gap_slope_with_log_volume_eV": -3.12, "least_direct_gap_slope_with_log_volume_eV": -3.12, "hydrostatic_bulk_modulus_GPa": 216}, "ground_state": {"method": "r²SCAN", "program": "dft", "energy_above_hull_meV_per_atom": 52, "band_gap_eV": 4.34, "band_gap_with_spin_orbit_eV": 4.34, "magnetic_order": "none"}, "notes_on_the_results": {"notes": ["With 2% less and more volume (steps of 0.02 in ln V), and the shape and atoms relaxed, the pressure changes by +4.52 and −4.14 GPa, which is a bulk modulus of 216 GPa. Each 1% of volume changes a by 0.40% and c by 0.20%.", "The r²SCAN gap changes by +61 meV when squeezed and by −64 meV when stretched, so dE/d ln V is −3.12 eV and dE/dP is 14.4 meV per GPa.", "The gap stays direct, so the least direct gap has nearly the same slope.", "The remaining notes are on the crystal's structure and ground state.", "Another structure of this formula, one from the Materials Project in space group I4_1md too but with its atoms arranged differently, lies 14 meV per atom below the crystal."]}, "run_times": {"this_property": ["r²SCAN relaxation in a fixed cell, 5 runs (12 atoms, 256 k-points): from 8 s (1 step) to 18 s (4 steps) on 16 vCPUs (AMD EPYC), summing to 67 s.", "r²SCAN single point with band energies, 3 runs (12 atoms, 4×4×4 k-mesh, bands at 38 k-points): 12 to 13 s each on 4 vCPUs (AMD EPYC), summing to 37 s.", "Together these used 20 vCPU-minutes."]}}